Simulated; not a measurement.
{"formula": "BaY2O4", "space_group": "Pnma", "property": "quasiparticle band gap", "method": {"name": "G₀W₀ from r²SCAN, without phonons or spin–orbit coupling, but for the values that name the coupling", "program": "dft", "known_error": "In our tests on 25 oxides such as SnO₂, CaO and LaAlO₃, G₀W₀ from r²SCAN missed 12 measured band gaps by 0.4 eV on average, either way, and lay 0.3 above 13 edges of absorption."}, "notes": ["For the gap with spin–orbit coupling, each band edge is moved as the coupling moves it in r²SCAN.", "Excitons absorb light below this gap: by some tens of meV in a covalent semiconductor, by up to several tenths of an eV in an oxide, and by 1 to 4 eV where molecular ions or separate groups, such as NO₂⁻ or VO₄³⁻, hold them.", "The DFT code gives the quasiparticle levels, and our own scripts extrapolate them in plane waves and k-points and interpolate them onto a denser mesh of k-points.", "Coordinates of k are in the reciprocal axes of the conventional cell."], "caution": "Some of these results are doubtful; see the notes after them.", "values": {"band_gap_eV": 5.48, "gap_type": "direct, or nearly so", "valence_top_at": "Γ", "conduction_bottom_at": "Γ", "least_direct_gap_eV": 5.48, "numerical_error_eV": 0.11, "quasiparticle_weight_at_valence_top": 0.77, "quasiparticle_weight_at_conduction_bottom": 0.84, "gap_between_the_same_states_in_r²SCAN_eV": 3.86, "gap_between_the_same_states_with_bare_exchange_eV": 13.3, "band_gap_with_spin_orbit_eV": 5.48, "least_direct_gap_with_spin_orbit_eV": 5.48}, "structure": {"cell": {"a": 10.412, "b": 3.455, "c": 12.127}, "sites": [["Ba", "4c", 0.2468, 0.25, 0.1491], ["Y", "4c", 0.0735, 0.25, 0.3889], ["Y", "4c", 0.078, 0.25, 0.8911], ["O", "4c", 0.0709, 0.25, 0.5742], ["O", "4c", 0.2906, 0.25, 0.8405], ["O", "4c", 0.384, 0.25, 0.5183], ["O", "4c", 0.4813, 0.25, 0.283]], "relaxed_in": "r²SCAN", "starting_structure": "a calculated one from the Materials Project"}, "ground_state": {"method": "r²SCAN", "program": "dft", "energy_above_hull_meV_per_atom": 0, "band_gap_eV": 3.86, "magnetic_order": "none"}, "notes_on_the_results": {"notes": ["Other k-points, in another valley or along a flat band, lie so near an edge in energy that whether the gap is direct is too close to tell. Taken at face value, the valence band is 0.05 eV lower at the zone-boundary point k = (0.5, 0, 0) than at Γ.", "On 12 k-points, with the screening and the empty bands cut off at 100 eV, G₀W₀'s gap is an unconverged 4.93 eV. Extrapolating the mesh, from 8 and 12 points, changes that by −0.01 eV. Extrapolating the basis, by runs with harder PAW files and cutoffs of up to 260 eV on a coarser mesh, and by a remainder that is fitted to higher cutoffs in small cells, changes it by +0.56 eV. The numerical error is about ±0.11 eV, mostly from the basis.", "Spin–orbit coupling changes r²SCAN's gap by under 0.02 eV.", "The remaining notes are on the crystal's structure and ground state.", "Learned potentials relaxed some other structures of this formula and put them higher, and DFT didn't calculate them, so one may still be lower."]}, "run_times": {"this_property": ["G₀W₀@r²SCAN quasiparticle energies with their ground state, 3 runs (28 atoms): from 48 s (8 k-points, 1,103 bands, 100 eV screening cutoff) to 95 s (3 k-points, 2,212 bands, 165 eV screening cutoff) on 16 vCPUs (AMD EPYC), summing to 3.9 min.", "G₀W₀@r²SCAN quasiparticle energies with their ground state, 2 runs (28 atoms, 3 k-points): 38 s (1,103 bands, 100 eV screening cutoff) and 69 s (1,178 bands, 105 eV screening cutoff) on 4 vCPUs (AMD EPYC).", "G₀W₀@r²SCAN quasiparticle energies with their ground state (28 atoms, 3 k-points, 4,265 bands, 260 eV screening cutoff): 3.5 min on 60 vCPUs (Intel Xeon).", "r²SCAN single point with band energies (28 atoms, 24 k-points, bands at 4 k-points): 20 s on 4 vCPUs (AMD EPYC).", "r²SCAN+SOC single point with band energies (28 atoms, 24 k-points, with a search for the band edges over many further k-points): 61 s on 16 vCPUs (AMD EPYC).", "Together these used 4.9 vCPU-hours."]}}